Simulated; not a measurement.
{"formula": "Na2SnSiO4(CO3)", "space_group": "P2_1/m", "property": "relaxed structure and formation energy", "method": {"name": "r²SCAN", "program": "dft", "known_error": "On oxides and halides in our tests, it missed measured formation enthalpies by 0.07 eV per atom and volumes by 1% on average. Its competing phases and elements may have used any of our builds. Put on one zero, their energies agreed within 0.13 meV per atom in nine of ten, but about one magnetic run in fifty ended in another state."}, "notes": ["A learned potential took the relaxation's first steps, and DFT finished it. No distortion of lower symmetry was looked for, except any that an order of spins or orbitals brings, so the crystal may be unstable against one.", "The values with spin–orbit coupling rest on a further run, with no atom moved. All the others leave it out.", "The hull is built from a list of measured and predicted phases of these elements, in the same method. Most of those were relaxed by a learned potential and then loosely by DFT, which in a few left the potential's cell as it was.", "A label such as O1 counts that element's sites, in the structure's order.", "Our list of phases has no other structure of this formula, so none was compared.", "The relaxed crystal is itself among the listed phases, one from the Materials Project.", "The gap in r²SCAN is typically 20 to 30% too narrow, by our tests."], "structure": {"cell": {"a": 5.246, "b": 6.63, "c": 9.069, "beta": 91.2}, "sites": [["Na", "4f", 0.2392, 0.0081, 0.2757], ["Sn", "2e", 0.2068, 0.25, 0.8597], ["Si", "2e", 0.7121, 0.25, 0.0753], ["C", "2e", 0.2754, 0.25, 0.5776], ["O", "2e", 0.049, 0.25, 0.6336], ["O", "2e", 0.3188, 0.25, 0.4437], ["O", "2e", 0.3987, 0.25, 0.0549], ["O", "2e", 0.4617, 0.25, 0.6789], ["O", "2e", 0.8333, 0.25, 0.9109], ["O", "4f", 0.1957, 0.5527, 0.8332]], "relaxed_in": "r²SCAN", "before_relaxation": {"source": "a calculated one from the Materials Project", "space_group": "P2_1/m", "cell": {"a": 5.351, "b": 6.705, "c": 9.197, "beta": 91.26}, "sites": [["Na", "4f", 0.2407, 0.0073, 0.2758], ["Sn", "2e", 0.2086, 0.25, 0.8607], ["Si", "2e", 0.7142, 0.25, 0.0742], ["C", "2e", 0.2737, 0.25, 0.5782], ["O", "2e", 0.0505, 0.25, 0.6352], ["O", "2e", 0.3141, 0.25, 0.4446], ["O", "2e", 0.4038, 0.25, 0.0537], ["O", "2e", 0.4604, 0.25, 0.6781], ["O", "2e", 0.8367, 0.25, 0.9111], ["O", "4f", 0.1965, 0.5537, 0.8328]]}}, "values": {"formation_energy_eV_per_atom": -2.135, "energy_above_hull_meV_per_atom": 26, "cohesive_energy_eV_per_atom": 5.27, "band_gap_eV": 4.05, "gap_is_direct": true, "least_direct_gap_eV": 4.05, "density_g_per_cm3": 3.34, "volume_Å3_per_atom": 13.14, "magnetic_order": "none", "formation_energy_with_spin_orbit_eV_per_atom": -2.133, "band_gap_with_spin_orbit_eV": 4.05, "least_direct_gap_with_spin_orbit_eV": 4.05, "dimensions_of_bonding": 3, "is_polar": false, "nearest_neighbours_Å": {"C–O": 1.24, "Si–O": 1.62, "Sn–O": 2.02, "Na–O": 2.25}, "neighbours": {"Na": "6 O at 2.25 to 2.71 Å [1 more O at 3.16 Å]", "Sn": "6 O (4 at 2.02, 1 at 2.14 and 1 at 2.20 Å) [SnO₆ octahedron, angles 61 to 111°]", "Si": "4 O (2 at 1.62, 1 at 1.63 and 1 at 1.65 Å) [SiO₄ tetrahedron]", "C": "3 O (1 at 1.24, 1 at 1.30 and 1 at 1.33 Å)", "O1 and O4": "1 C at 1.30 to 1.33 Å, 1 Sn at 2.14 to 2.20 Å and 2 Na at 2.35 to 2.44 Å", "O2": "1 C at 1.24 Å and 2 Na at 2.25 Å", "O3 and O5": "1 Si at 1.63 to 1.65 Å, 1 Sn at 2.02 Å (Si–O–Sn 125 to 127°) and 2 Na at 2.43 to 2.71 Å", "O6": "1 Si at 1.62 Å, 1 Sn at 2.02 Å (Si–O–Sn 137°) and 1 Na at 2.48 Å"}, "shortest_distances_of_other_pairs_Å": {"Na–Sn": 3.13, "Na–Na": 3.21, "Sn–Si": 3.26, "Na–Si": 3.5}, "lowest_mixture_of_other_formulas": [{"formula": "Na2CO3", "space_group": "P2_1/c", "share_of_atoms": 0.5, "formation_energy_eV_per_atom": -1.877, "structure_is_by_analogy": true}, {"formula": "SiO2", "space_group": "P3_221", "share_of_atoms": 0.25, "formation_energy_eV_per_atom": -3.021, "structure_is_from": "the Materials Project"}, {"formula": "SnO2", "space_group": "P4_2/mnm", "share_of_atoms": 0.25, "formation_energy_eV_per_atom": -1.869, "structure_is_from": "the Materials Project"}], "energy_above_that_mixture_meV_per_atom": 26}, "notes_on_the_results": {"notes": ["Through its 6 O, Na shares faces with 1 Na and 1 Sn, an edge with 1 Na, and corners with 2 Sn, 3 Si and 3 C. Through its 6 O, Sn shares faces with 2 Na, an edge with 1 C, and corners with 4 Na and 4 Si. Through its 4 O, Si shares corners with 6 Na and 4 Sn. Through its 3 O, C shares an edge with 1 Sn, and corners with 6 Na.", "The formation energy is relative to bcc Na, grey Sn, diamond Si, graphite and O₂ molecules.", "No moments survive from a start with parallel spins.", "The band gap is direct, at Γ."]}, "run_times": {"relaxation_and_ground_state": ["The learned potential PET-MAD, first guess at the structure, which DFT may not use (24 atoms): 13 s on 4 vCPUs (AMD EPYC).", "r²SCAN single point, 2 runs (24 atoms): 8 s (36 k-points, spin-polarised) and 11 s (120 k-points) on 16 vCPUs (Intel Xeon).", "r²SCAN single point (24 atoms, 24 k-points): 12 s on 4 vCPUs (Intel Xeon).", "r²SCAN relaxation (24 atoms, 36 k-points, 6 steps): 13 s on 16 vCPUs (Intel Xeon).", "r²SCAN single point with band energies (24 atoms, 36 k-points, bands at 93 k-points): 24 s on 16 vCPUs (Intel Xeon).", "r²SCAN single point with band energies (24 atoms, 36 k-points, bands at 5 k-points): 15 s on 4 vCPUs (Intel Xeon).", "r²SCAN+SOC single point with band energies (24 atoms, 24 k-points, bands at 14 k-points): 19 s on 16 vCPUs (Intel Xeon).", "Together these used 23 vCPU-minutes."]}}